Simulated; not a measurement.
{"formula": "LaZn7", "space_group": "Immm", "property": "relaxed structure and formation energy", "method": {"name": "r²SCAN", "program": "dft", "known_error": "On alloys and other crystals with few anions or none in our tests, it missed measured formation enthalpies by 0.05 eV per atom and volumes by 1.5% on average. Its competing phases and elements may have used any of our builds. Put on one zero, their energies agreed within 0.13 meV per atom in nine of ten, but about one magnetic run in fifty ended in another state."}, "notes": ["A learned potential took the relaxation's first steps, and DFT finished it. No distortion of lower symmetry was looked for, except any that an order of spins or orbitals brings, so the crystal may be unstable against one.", "The hull is built from a list of measured and predicted phases of these elements, in the same method. Most of those were relaxed by a learned potential and then loosely by DFT, which in a few left the potential's cell as it was.", "The states at the Fermi level are averaged over about 0.1 eV.", "A label such as Zn1 counts that element's sites, in the structure's order.", "The formation energy is relative to double hcp La and hcp Zn.", "Our list of phases has no other structure of this formula, so none was compared."], "values": {"formation_energy_eV_per_atom": -0.272, "energy_above_hull_meV_per_atom": 46, "cohesive_energy_eV_per_atom": 2.05, "band_gap_eV": 0.0, "states_at_fermi_level_per_eV_per_atom": 0.34, "unenhanced_sommerfeld_coefficient_mJ_per_K2_per_mol_of_atoms": 0.8, "density_g_per_cm3": 7.06, "volume_Å3_per_atom": 17.53, "magnetic_order": "none", "dimensions_of_bonding": 3, "is_polar": false, "nearest_neighbours_Å": {"Zn–Zn": 2.43, "La–Zn": 3.18}, "neighbours": {"La": "14 Zn (4 at 3.18, 8 at 3.32 and 2 at 3.52 Å)", "Zn1": "10 Zn (2 at 2.43 and 8 at 2.77 Å, the nearest two 180° apart) and 2 La at 3.52 Å [cuboctahedron]", "Zn2": "7 Zn (1 at 2.43, 2 at 2.48 and 4 at 2.65 Å) and 2 La at 3.18 Å", "Zn3": "9 Zn (7 at 2.48 to 2.77 and 2 at 3.12 Å) and 2 La at 3.32 Å"}, "lowest_mixture_of_other_formulas": [{"formula": "La3Zn22", "space_group": "I4_1/amd", "share_of_atoms": 0.938, "formation_energy_eV_per_atom": -0.314, "structure_is_from": "the Materials Project"}, {"formula": "LaZn4", "space_group": "Cmcm", "share_of_atoms": 0.062, "formation_energy_eV_per_atom": -0.372, "structure_is_from": "the Materials Project"}], "energy_above_that_mixture_meV_per_atom": 46}, "structure": {"cell": {"a": 4.099, "b": 7.033, "c": 9.73}, "sites": [["La", "2a", 0, 0, 0], ["Zn", "2d", 0.5, 0, 0.5], ["Zn", "4j", 0.5, 0, 0.2502], ["Zn", "8l", 0, 0.1824, 0.3608]], "relaxed_in": "r²SCAN", "before_relaxation": {"source": "a calculated one from the Alexandria database", "space_group": "Immm", "cell": {"a": 4.175, "b": 7.117, "c": 9.776}, "sites": [["La", "2a", 0, 0, 0], ["Zn", "2d", 0.5, 0, 0.5], ["Zn", "4j", 0.5, 0, 0.2476], ["Zn", "8l", 0, 0.1827, 0.361]]}}, "notes_on_the_results": {"notes": ["The relaxed crystal is itself among the listed phases, one from Alexandria.", "No lower state came from starting with parallel spins."]}, "run_times": {"relaxation_and_ground_state": ["The learned potential PET-MAD, first guess at the structure, which DFT may not use (8 atoms): 12 s on 4 vCPUs (AMD EPYC).", "r²SCAN single point, 5 runs (8 atoms): from 8 s (288 k-points, light settings) to 21 s (640 k-points) on 4 vCPUs (AMD EPYC), summing to 74 s.", "r²SCAN relaxation (8 atoms, 288 k-points, 6 steps): 8 s on 16 vCPUs (AMD EPYC).", "r²SCAN single point with band energies (8 atoms, 320 k-points, bands at 244 k-points): 9 s on 16 vCPUs (AMD EPYC).", "Together these used 10 vCPU-minutes."]}}